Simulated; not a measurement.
{"formula": "Co2RuGa3", "space_group": "P4/mmm", "property": "optical response and colour of a metal", "method": {"name": "r²SCAN", "program": "dft", "known_error": "In our tests on 21 metals, its reflectance near 633 nm missed the measured one by 4 percentage points in the median, but by 19 to 28 in copper, TiN and AuAl₂, and in an earlier test by 38 in VN."}, "notes": ["The spectrum is that of independent particles, without local fields or spin–orbit coupling. The free electrons' damping isn't calculated, but taken as 0.1 eV. The transitions between bands are smeared by 0.1 eV, and their lifetimes, which would smooth peaks and dips, are left out.", "A reflectance is a flat surface's at normal incidence, and the colour is that of its mirror reflection in daylight. They and ε are means over polarisations. The film is free-standing and has that mean ε, and the sunlight is AM1.5G. The sphere is far smaller than the wavelength, and a value for a range is a mean over photon energy.", "These are the figures of the magnetic order that is given, and can change much with that order. The plasma energy and colour can be far off if the moments are false. Its magnetic order, with its orbitals, has less symmetry than the structure, and so adds to any difference between polarisations. Domains, or warmth, would average that part out.", "The lowest plasmon is taken as the first energy at which ε₁ rises through zero with an ε₂ under 2, or under 5 if that zero is sharp. The strongest peak of energy loss can lie far higher. Over 8 eV ε₁ often grazes zero, so the plasmon can be many eV wide, and another zero could have counted. Its energy hasn't been tested against measurement.", "The remaining notes are on the crystal's structure and ground state.", "r²SCAN puts the magnetic metals Cr, Fe and Co too low in energy beside many of their compounds, so one that has been made can seem unstable, most of all where that element is among its competing phases.", "r²SCAN can give a metal moments that are too large, or that the real one lacks, and can choose the wrong order."], "caution": "The crystal's structure or ground state is in some doubt; see the notes after the results.", "structure": {"cell": {"a": 2.935, "c": 8.608}, "sites": [["Co", "2g", 0, 0, 0.3404], ["Ru", "1a", 0, 0, 0], ["Ga", "1d", 0.5, 0.5, 0.5], ["Ga", "2h", 0.5, 0.5, 0.1749]], "relaxed_in": "r²SCAN", "starting_structure": "a calculated one from the Alexandria database"}, "values": {"unscreened_plasma_energy_of_free_electrons_eV": 3.93, "polarisation_of_plasmon_and_onset": "across c", "lowest_plasmon_eV": 19.88, "interband_onset_eV": null, "reflectance_percent": {"450 nm": 40, "550 nm": 49, "633 nm": 52, "650 nm": 52}, "permittivity_at_633_nm": {"ε1": -0.46, "ε2": 17}, "interband_ε2": {"0.5 eV": 52, "0.75 eV": 38, "1 eV": 30, "1.25 eV": 24, "1.5 eV": 21, "2 eV": 17, "3 eV": 11, "5 eV": 7.9}, "plasmonic_quality_−ε1/ε2_at_633_nm": 0.03, "colour_CIELAB": {"L*": 76, "a*": -1, "b*": 8, "C*": 9}, "sunlight_absorbed_by_an_opaque_piece_percent": 45, "daylight_through_a_10_nm_film_percent": 30, "width_of_hyperbolic_range_eV": null, "absorption_of_a_small_sphere_in_water_um2_per_um3": {"400 to 700 nm": 18, "700 to 1350 nm": 6.2}, "mean_interband_ε2_from_800_to_2500_nm": 31}, "ground_state": {"method": "r²SCAN", "program": "dft", "energy_above_hull_meV_per_atom": 51, "magnetic_order": "antiferromagnetic"}, "notes_on_the_results": {"notes": ["The free electrons' plasma energy is 3.93 eV (4.1 across c and 3.6 along c). The plasmon is given for light polarised across c, where the crystal conducts best. That polarisation's ε₁ first rises through zero at 2.59 eV, but with an ε₂ of 12 that is too damped to count as a plasmon. The lowest zero that is sharp, or has little loss, is the plasmon at 19.88 eV.", "Up to 8 eV, the mean ε₂ of the transitions between bands has a local peak of 14 at 6.5 eV. For light polarised across c, the ε₂ of the transitions between bands is already over 1 at 0.3 eV, the lowest energy that is looked at, so no onset is given. A clear window, in which it stays under 1 just above the plasmon, is looked for only where the plasmon lies under 5 eV.", "At 633 nm, by axis, ε is −0.27 + 18i across c and −0.83 + 16i along c. Depending on the polarisation, the reflectance runs from 49 to 55%, a contrast of 7 points by the unrounded values.", "Between 0.5 and 5 eV, a small sphere of it in water absorbs with its most prominent peak at 3.92 eV, where its cross-section for each volume is 36 μm² per μm³ and ε is 1.2 + 8.3i for the polarisation that absorbs most. The sphere's plasmon needs ε₁ near −3.5 and a small ε₂.", "From 1.21 eV to 2.79 eV, ε₁ is negative for one polarisation and positive for another, and that is the widest of several such stretches. But to count as hyperbolic it has to be larger in size than ε₂ in both, and no such range is 0.05 eV wide. Within that stretch it comes nearest at 2.50 eV, where ε is −0.18 + 13i across c and 0.96 + 11i along c.", "The order of its spins splits polarisations that the structure makes alike, so its contrast between polarisations and any hyperbolic range may owe something to that order, and aren't given as values.", "The remaining notes are on the crystal's structure and ground state.", "In its magnetic order, a distortion strains the crystal by up to 1.2%, which is averaged out in the structure that is given."]}, "run_times": {"this_property": ["r²SCAN single point with independent-particle optics (12 atoms, 576 k-points, 168 bands, k·p interpolation between the k-points, spin-polarised): 2.7 min on 16 vCPUs (AMD EPYC)."]}}